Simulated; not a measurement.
{"material": "amorphous SiO₂/largely crystalline HfO₂ with an oxide layer of 50% Ac and 50% Zr", "family": "dipole layers between amorphous silica and largely crystalline hafnia", "design": {"dopant": "Zr", "codopant": "Ac", "share": 50}, "added_cations_1e14_per_cm2": {"Ac": 3.63, "Zr": 3.63}, "method": "Learned potentials made this structure. NEP89 quenched the two films, and PET-MAD relaxed them, and then, with every mass set to 25 u, melted the middle of the stack at 5000 K, held it at 3200 K for 4.5 ps, cooled it to 1400 K in 9 ps and then to 100 K, and relaxed it. r²SCAN at 500 eV (PAW, Γ point, dipole correction) then relaxed it for up to 12 steps, towards 0.12 eV/Å. Atoms tagged 0 stayed where the potentials put them, and those tagged 2 moved as one body. The undoped stacks' and crystalline oxides' values were calculated beforehand in the DFT code, with the same PAW files. A threshold shift is the vacuum step of a blank, which is the same stack with a layer of HfO₂, less this stack's.", "check_against_measurements": "This method missed its check: for six elements, differences between mean shifts were 0.32 V off, where 0.25 was allowed and predicting no change gives 0.44. That supports a large change's direction, and not its size. The other quantities are unchecked. No measured shift was compared for Ac. No measured shift was compared for Zr.", "limits": "There is no silicon channel, gate metal or fixed charge, and the layer was put at the interface by hand. The potentials have no explicit long-range electrostatics. PET-MAD's energies favour large dipoles more than r²SCAN's do, so it probably exaggerates differences between layers. The slab's free faces can set its gap. The melt's height is fixed by an assumed volume for each oxide, which the added thickness mostly repeats.", "note": "This is one small glass. Its step scatters from glass to glass by 0.6 to 1.2 V, depending on the layer, so only the mean of many is a prediction. A state's shares are as the DFT code divides it among the atoms, and another division would give other shares.", "zero_of_the_shifts": "The blank only adds HfO₂ to HfO₂, which should shift nothing, yet its vacuum step lies 0.26 ± 0.05 V from that of the stack with no layer, for an unknown cause. So the zero of these shifts is unsure by about that much, and those from the blank were mostly more negative than the measured ones.", "threshold_shift_of_all_cells_V": {"mean": -0.488, "standard_error": 0.071, "cells": 126, "mean_from_the_stack_with_no_layer": -0.225}, "r2SCAN": {"vacuum_step_hafnia_less_silica_eV": -0.296, "slab_gap_eV": 4.324, "highest_filled_state_shares": {"O": 0.95, "Si": 0.0, "Hf": 0.01, "Zr": 0.02, "Ac": 0.02}, "lowest_empty_state_shares": {"O": 0.4, "Si": 0.04, "Hf": 0.04, "Zr": 0.47, "Ac": 0.04}, "threshold_shift_V": -1.393, "largest_force_left_eV_per_angstrom": 0.092, "dopants": {"Ac": {"effective_coordination_number": 5.38, "oxygen_bond_angstrom": 2.513, "share_of_its_oxygens_on_Si": 0.11, "share_of_its_oxygens_on_Hf": 0.68}, "Zr": {"effective_coordination_number": 4.6, "oxygen_bond_angstrom": 2.032, "share_of_its_oxygens_on_Si": 0.24, "share_of_its_oxygens_on_Hf": 0.47}}, "Si_O_Si_bridges": 45, "oxygens_on_one_Si": 6, "O_O_bonds": 0}, "structure_from_the_learned_potentials": {"cell_angstrom": [10.5, 10.5, 29.0], "elements": "O O O O O O O O O Si O O Si Si O Si Si Si O O O O O O O Si O O O O O Si O O O O O O O O O O Si Si Si O Si O O O Si O O O Si Si O O Si Si Si O Si O Si Si O O Si O Si Si O Hf O O O O O O O Hf Hf O O O Hf Hf O Hf O O O Hf Hf O Hf O O O Hf O O O O O O Hf O O O O Hf O O Hf O Hf Hf O O O O Hf O Hf O O O O O Hf O Hf Hf O Hf Hf O Hf O Hf O O Zr Ac O O O Zr Ac O Zr O O O O O Zr Ac O O Ac O O O", "tags": "1001000100101011101011011101100011011110001100100000001011101111101100002221211212211121211222111111121212112122211111221221121112222212212221221111111111111111111111", "positions_angstrom": [[4.328, 3.003, 8.601], [7.977, 2.748, 6.641], [0.426, 9.484, 7.224], [7.129, 7.127, 14.306], [2.584, 2.646, 5.514], [4.185, 0.449, 5.975], [9.515, 9.741, 5.037], [1.656, 5.804, 9.638], [2.039, 4.202, 7.54], [7.746, 1.691, 7.837], [0.347, 0.765, 11.417], [6.371, 1.012, 7.38], [3.221, 1.812, 8.861], [0.568, 9.525, 5.597], [0.071, 0.649, 14.355], [5.093, 4.409, 9.056], [1.679, 6.197, 11.194], [9.56, 9.828, 8.011], [6.41, 10.427, 10.149], [1.297, 8.131, 5.1], [8.531, 5.768, 10.08], [4.078, 0.575, 9.371], [8.597, 4.931, 5.4], [9.474, 9.141, 12.324], [7.49, 2.19, 9.359], [2.7, 3.825, 12.994], [0.085, 3.268, 6.012], [9.49, 3.665, 11.663], [6.225, 4.704, 13.084], [8.351, 9.051, 7.256], [9.152, 0.88, 7.841], [5.559, 10.349, 6.633], [4.192, 3.15, 12.858], [0.159, 6.108, 11.646], [2.138, 6.81, 7.276], [2.289, 2.102, 10.169], [9.666, 9.58, 9.629], [6.308, 2.279, 11.71], [2.554, 5.042, 11.94], [9.245, 4.48, 7.984], [2.243, 1.184, 7.666], [7.773, 6.522, 7.351], [9.29, 5.261, 11.467], [3.351, 8.846, 11.71], [9.147, 3.828, 6.476], [1.614, 5.299, 5.217], [5.527, 3.671, 12.058], [8.038, 7.598, 5.014], [1.598, 0.23, 5.264], [6.657, 4.666, 8.611], [1.607, 3.85, 6.022], [4.051, 5.562, 8.534], [10.165, 6.702, 6.38], [6.602, 9.758, 5.493], [7.095, 1.316, 10.663], [1.216, 6.734, 5.94], [2.416, 4.4, 14.444], [8.525, 5.755, 12.805], [5.065, 9.833, 9.423], [2.69, 1.112, 6.097], [7.371, 5.565, 13.888], [2.21, 7.716, 11.423], [9.613, 10.178, 11.143], [4.404, 8.769, 10.456], [1.895, 1.241, 11.481], [8.066, 5.465, 8.531], [5.134, 4.413, 10.688], [8.441, 0.829, 11.436], [8.619, 6.443, 5.978], [5.19, 9.317, 7.865], [2.451, 5.576, 8.288], [8.099, 9.102, 5.644], [5.577, 3.945, 22.168], [4.107, 7.446, 23.556], [2.812, 2.199, 23.931], [6.405, 9.947, 13.929], [5.254, 9.195, 23.981], [9.872, 4.249, 19.019], [1.71, 5.672, 20.259], [8.107, 3.947, 21.978], [8.227, 1.856, 14.333], [6.694, 5.695, 22.459], [1.443, 2.198, 22.456], [10.166, 2.542, 16.829], [9.702, 0.428, 18.403], [1.764, 3.79, 18.182], [1.444, 9.197, 22.454], [3.219, 3.924, 19.721], [0.005, 2.195, 23.982], [3.068, 0.483, 19.769], [6.986, 7.747, 18.165], [2.812, 9.2, 23.928], [2.811, 5.702, 23.93], [4.107, 0.445, 23.558], [5.717, 2.125, 18.454], [4.522, 3.728, 18.066], [0.621, 5.726, 18.551], [1.706, 2.18, 20.298], [9.368, 2.127, 20.218], [9.716, 7.15, 18.728], [5.582, 9.284, 18.337], [2.857, 7.447, 21.971], [1.666, 9.274, 20.28], [5.252, 5.695, 23.981], [6.957, 0.386, 18.315], [8.062, 5.698, 23.935], [4.238, 2.16, 20.02], [0.288, 2.196, 18.818], [0.327, 3.948, 22.169], [6.846, 9.212, 20.307], [0.328, 7.448, 22.168], [0.006, 9.197, 23.981], [9.358, 7.447, 23.561], [4.397, 0.573, 18.007], [6.857, 2.205, 20.257], [1.248, 3.728, 15.969], [4.228, 7.67, 18.007], [0.303, 9.164, 18.708], [4.106, 3.945, 23.559], [8.107, 0.447, 21.977], [9.368, 9.177, 20.143], [8.063, 2.199, 23.936], [8.109, 7.446, 21.977], [8.16, 3.822, 19.905], [1.734, 7.543, 18.379], [6.694, 2.197, 22.461], [4.219, 9.282, 19.938], [7.28, 5.675, 20.199], [7.618, 4.787, 15.304], [2.857, 0.448, 21.972], [5.579, 0.447, 22.169], [9.36, 0.446, 23.56], [0.328, 0.447, 22.165], [1.442, 5.699, 22.455], [3.198, 7.462, 19.819], [5.254, 2.196, 23.986], [6.695, 9.197, 22.458], [8.252, 0.39, 19.863], [5.581, 7.446, 22.168], [9.357, 3.946, 23.563], [8.063, 9.2, 23.934], [8.07, 7.575, 19.842], [2.854, 3.947, 21.975], [0.004, 5.697, 23.984], [1.233, 0.387, 16.007], [2.479, 7.542, 16.042], [4.225, 5.704, 19.779], [0.965, 5.663, 16.55], [2.404, 2.069, 15.848], [5.45, 8.208, 14.515], [4.678, 0.953, 15.166], [5.458, 9.27, 16.233], [9.846, 2.314, 13.193], [1.765, 2.443, 12.651], [6.32, 2.158, 16.309], [0.3, 9.119, 16.579], [2.781, 10.418, 11.82], [7.386, 3.586, 18.035], [8.177, 2.981, 16.017], [5.717, 5.746, 17.526], [10.246, 3.614, 14.559], [2.769, 9.868, 15.384], [8.642, 9.59, 14.454], [1.64, 0.477, 18.227], [4.606, 6.627, 15.492], [3.996, 8.462, 13.125]]}, "structure_after_r2SCAN": {"cell_angstrom": [10.5, 10.5, 29.0], "elements": "O O O O O O O O O Si O O Si Si O Si Si Si O O O O O O O Si O O O O O Si O O O O O O O O O O Si Si Si O Si O O O Si O O O Si Si O O Si Si Si O Si O Si Si O O Si O Si Si O Hf O O O O O O O Hf Hf O O O Hf Hf O Hf O O O Hf Hf O Hf O O O Hf O O O O O O Hf O O O O Hf O O Hf O Hf Hf O O O O Hf O Hf O O O O O Hf O Hf Hf O Hf Hf O Hf O Hf O O Zr Ac O O O Zr Ac O Zr O O O O O Zr Ac O O Ac O O O", "tags": "1001000100101011101011011101100011011110001100100000001011101111101100002221211212211121211222111111121212112122211111221221121112222212212221221111111111111111111111", "positions_angstrom": [[4.342, 3.012, 8.456], [7.977, 2.748, 6.641], [0.426, 9.484, 7.224], [6.959, 7.082, 14.153], [2.584, 2.646, 5.514], [4.185, 0.449, 5.975], [9.515, 9.741, 5.037], [1.58, 5.768, 9.586], [2.039, 4.202, 7.54], [7.746, 1.691, 7.837], [0.249, 0.838, 11.173], [6.371, 1.012, 7.38], [3.24, 1.852, 8.817], [0.568, 9.525, 5.597], [-0.236, 0.668, 14.01], [5.089, 4.389, 9.005], [1.587, 6.199, 11.131], [9.56, 9.828, 8.011], [6.375, 10.326, 10.14], [1.297, 8.131, 5.1], [8.503, 5.879, 10.033], [4.123, 0.646, 9.351], [8.597, 4.931, 5.4], [9.604, 9.022, 12.192], [7.46, 2.121, 9.373], [2.586, 3.867, 12.904], [0.085, 3.268, 6.012], [9.279, 3.625, 11.38], [6.128, 4.636, 12.964], [8.351, 9.051, 7.256], [9.152, 0.88, 7.841], [5.559, 10.349, 6.633], [4.056, 3.122, 12.773], [0.103, 5.995, 11.645], [2.138, 6.81, 7.276], [2.289, 2.196, 10.08], [9.635, 9.517, 9.586], [6.179, 2.166, 11.659], [2.556, 5.12, 11.872], [9.245, 4.48, 7.984], [2.243, 1.184, 7.666], [7.773, 6.522, 7.351], [9.199, 5.23, 11.394], [3.136, 8.892, 11.588], [9.147, 3.828, 6.476], [1.614, 5.299, 5.217], [5.423, 3.579, 11.993], [8.038, 7.598, 5.014], [1.598, 0.23, 5.264], [6.657, 4.666, 8.611], [1.607, 3.85, 6.022], [4.051, 5.562, 8.534], [10.165, 6.702, 6.38], [6.602, 9.758, 5.493], [7.037, 1.221, 10.657], [1.216, 6.734, 5.94], [2.276, 4.446, 14.344], [8.427, 5.693, 12.728], [5.007, 9.828, 9.411], [2.69, 1.112, 6.097], [7.241, 5.526, 13.779], [2.005, 7.765, 11.26], [9.616, 10.131, 11.089], [4.234, 8.786, 10.376], [1.773, 1.335, 11.351], [8.066, 5.465, 8.531], [5.065, 4.312, 10.615], [8.359, 0.695, 11.453], [8.619, 6.443, 5.978], [5.19, 9.317, 7.865], [2.451, 5.576, 8.288], [8.099, 9.102, 5.644], [4.984, 3.934, 21.808], [3.514, 7.434, 23.195], [2.218, 2.187, 23.57], [6.162, 9.831, 13.711], [4.661, 9.184, 23.62], [9.281, 4.252, 18.59], [1.107, 5.681, 19.896], [7.514, 3.936, 21.618], [7.918, 1.93, 14.097], [6.1, 5.684, 22.098], [0.85, 2.187, 22.095], [9.742, 2.492, 16.444], [9.129, 0.452, 18.07], [1.214, 3.788, 17.867], [0.851, 9.186, 22.093], [2.649, 3.9, 19.402], [-0.588, 2.184, 23.622], [2.505, 0.45, 19.436], [6.458, 7.759, 17.818], [2.219, 9.189, 23.568], [2.218, 5.69, 23.569], [3.514, 0.434, 23.198], [5.116, 2.088, 18.139], [3.938, 3.698, 17.767], [0.06, 5.74, 18.16], [1.132, 2.172, 19.953], [8.809, 2.139, 19.88], [9.167, 7.162, 18.367], [5.012, 9.25, 18.025], [2.264, 7.436, 21.61], [1.077, 9.251, 19.923], [4.659, 5.683, 23.62], [6.383, 0.375, 17.992], [7.468, 5.687, 23.574], [3.664, 2.126, 19.711], [-0.272, 2.204, 18.477], [-0.266, 3.937, 21.808], [6.275, 9.195, 19.959], [-0.265, 7.436, 21.807], [-0.588, 9.186, 23.62], [8.765, 7.436, 23.2], [3.826, 0.517, 17.713], [6.285, 2.195, 19.928], [0.905, 3.729, 15.684], [3.704, 7.612, 17.696], [-0.269, 9.149, 18.334], [3.513, 3.933, 23.198], [7.514, 0.436, 21.616], [8.801, 9.181, 19.773], [7.47, 2.188, 23.575], [7.516, 7.435, 21.616], [7.613, 3.807, 19.563], [1.181, 7.558, 17.982], [6.101, 2.186, 22.1], [3.636, 9.242, 19.625], [6.726, 5.668, 19.821], [7.427, 4.75, 15.192], [2.264, 0.436, 21.612], [4.986, 0.436, 21.808], [8.767, 0.434, 23.199], [-0.265, 0.436, 21.804], [0.849, 5.687, 22.094], [2.606, 7.438, 19.461], [4.661, 2.185, 23.625], [6.102, 9.185, 22.098], [7.683, 0.394, 19.515], [4.988, 7.435, 21.807], [8.764, 3.935, 23.202], [7.47, 9.188, 23.573], [7.522, 7.576, 19.485], [2.261, 3.936, 21.614], [-0.589, 5.686, 23.623], [0.815, 0.424, 15.736], [2.114, 7.488, 15.652], [3.638, 5.68, 19.482], [0.497, 5.67, 16.201], [2.019, 2.045, 15.559], [5.224, 8.114, 14.306], [4.245, 0.818, 14.76], [4.914, 9.22, 15.934], [9.568, 2.32, 12.989], [1.636, 2.518, 12.503], [5.784, 2.115, 15.985], [-0.307, 9.186, 16.202], [2.635, 10.486, 11.688], [6.786, 3.525, 17.75], [7.657, 2.867, 15.833], [5.235, 5.674, 17.286], [10.11, 3.71, 14.157], [2.263, 9.836, 15.104], [8.445, 9.467, 14.212], [1.077, 0.472, 17.906], [4.3, 6.546, 15.185], [3.703, 8.507, 13.024]]}, "run_times": ["melt and quench of 2 cells with the learned potential PET-MAD, 64 runs (166 atoms): 3,029 to 5,940 s each on 4 vCPUs (AMD EPYC, Intel Xeon).", "r²SCAN relaxation, 128 runs (166 atoms): 300 to 3,095 s each on 16 vCPUs (AMD EPYC, Intel Xeon).", "HSE06 single point, 4 runs (166 atoms): 790 to 1,558 s each on 16 vCPUs (AMD EPYC, Intel Xeon)."]}